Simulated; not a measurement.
{"formula": "SiO2", "space_group": "P6_322", "property": "band gap", "method": {"name": "HSE06, without phonons or spin–orbit coupling, but for the values that name the coupling", "program": "dft"}, "notes": ["HSE06's band edges were sought on its k-mesh, at points where the ground state's bands lie at or near their edges, and where its own levels pointed to a narrower gap. So a place that symmetry doesn't fix is usually taken from those bands, and is only rough.", "Coordinates of k are in the reciprocal axes of the conventional cell."], "caution": "The crystal's structure or ground state is in some doubt; see the notes after the results.", "values": {"band_gap_eV": 7.32, "gap_type": "indirect", "valence_top_at": "near k = (0, 0, 0.17)", "conduction_bottom_at": "Γ", "least_direct_gap_eV": 7.36, "least_direct_gap_at": "near k = (0, 0, 0.07)", "band_gap_with_spin_orbit_eV": 7.32}, "measured": ["Measured on SiO2 (α-quartz, P3121): band gap 8.9 eV.", "Measured on SiO2 (amorphous): band gap 8.9 eV (approximate).", "Measured on SiO2 (P42/mnm): optical gap 8.75 eV (single crystal, 290 K, optical absorption threshold)."], "structure": {"cell": {"a": 5.036, "c": 8.565}, "sites": [["Si", "4f", "1/3", "2/3", 0.063], ["O", "2c", "1/3", "2/3", 0.25], ["O", "6g", 0.4133, 0, 0]], "relaxed_in": "r²SCAN", "starting_structure": "a calculated one from the Materials Project"}, "ground_state": {"method": "r²SCAN", "program": "dft", "energy_above_hull_meV_per_atom": 13, "band_gap_eV": 6.17, "magnetic_order": "none"}, "notes_on_the_results": {"notes": ["At their nearest, the two edges' k-points lie 0.13 Å⁻¹ apart.", "Spin–orbit coupling doesn't change the gap in r²SCAN on this structure, and so is taken not to change HSE06's.", "The remaining notes are on the crystal's structure and ground state.", "The crystal lies 13 meV per atom above another structure of this formula, a measured one (COD 9005017) in space group P3_221."], "on_the_method": {"known_error": "In our tests on 19 crystals other than halides to which it gave over 6 eV, HSE06 missed the measured gap, mostly an edge of absorption, by 0.65 eV on average, and was usually too narrow."}}, "run_times": {"this_property": ["HSE06 single point with band energies (12 atoms, 48 k-points, bands at 2 k-points): 18 s on 16 vCPUs (Intel Xeon).", "r²SCAN+SOC single point with band energies (12 atoms, 75 k-points, with a search for the band edges): 25 s on 16 vCPUs (AMD EPYC).", "Together these used 11 vCPU-minutes.", "Of these, the runs added for a study of the band edges with spin–orbit coupling used 6.7 vCPU-minutes."]}}